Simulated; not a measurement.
{"formula": "La2Ag2O2SeS", "space_group": "P4mm", "property": "band gap under pressure", "method": {"name": "r²SCAN, from cells of slightly less and more volume with the shape and atoms relaxed, at 0 K", "program": "dft", "known_error": "In our tests of r²SCAN on nine mostly stiff crystals without moments, the gap's dE/d ln V was on average 1.0 eV from the measured one and its dE/dP 7 meV per GPa, though a soft crystal's error per GPa can be many times that."}, "notes": ["The remaining notes are on the crystal's structure and ground state.", "r²SCAN puts Cu's and Ag's filled d levels too high, so such a compound's gap is typically 0.6 to 1.1 eV too narrow, and can close."], "structure": {"cell": {"a": 4.099, "c": 9.262}, "sites": [["Ag", "2c", 0.5, 0, 0], ["La", "1a", 0, 0, 0.3545], ["La", "1b", 0.5, 0.5, 0.6179], ["O", "2c", 0.5, 0, 0.4868], ["Se", "1a", 0, 0, 0.7983], ["S", "1b", 0.5, 0.5, 0.1865]], "relaxed_in": "r²SCAN", "starting_structure": "a calculated one from the Open Quantum Materials Database"}, "values": {"gap_slope_with_pressure_meV_per_GPa": 29.7, "gap_slope_with_log_volume_eV": -2.21, "least_direct_gap_slope_with_log_volume_eV": -2.21, "hydrostatic_bulk_modulus_GPa": 74.4}, "ground_state": {"method": "r²SCAN", "program": "dft", "energy_above_hull_meV_per_atom": 1, "band_gap_eV": 1.7, "magnetic_order": "none"}, "notes_on_the_results": {"notes": ["With 2% less and more volume (steps of 0.02 in ln V), and the shape and atoms relaxed, the pressure changes by +1.55 and −1.42 GPa, which is a bulk modulus of 74.4 GPa. Each 1% of volume changes a by 0.23% and c by 0.55%.", "The r²SCAN gap changes by +44 meV when squeezed and by −45 meV when stretched, so dE/d ln V is −2.21 eV and dE/dP is 29.7 meV per GPa.", "The gap stays direct, so the least direct gap has nearly the same slope."]}, "run_times": {"this_property": ["r²SCAN relaxation in a fixed cell, 5 runs (8 atoms, 256 k-points): from 26 s (2 steps) to 43 s (4 steps) on 4 vCPUs (AMD EPYC), summing to 2.8 min.", "r²SCAN single point with band energies, 3 runs (8 atoms, 64 k-points): from 12 s (bands at 24 k-points) to 17 s (bands at 54 k-points) on 4 vCPUs (AMD EPYC), summing to 42 s.", "Together these used 14 vCPU-minutes."]}}